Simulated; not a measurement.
{"material": "amorphous SiO₂/largely crystalline HfO₂ with an oxide layer of 75% Dy and 25% Ta", "family": "dipole layers between amorphous silica and largely crystalline hafnia", "design": {"dopant": "Dy", "codopant": "Ta", "share": 25}, "added_cations_1e14_per_cm2": {"Dy": 5.44, "Ta": 1.81}, "method": "Learned potentials made this structure. NEP89 quenched the two films, and PET-MAD relaxed them, and then, with every mass set to 25 u, melted the middle of the stack at 5000 K, held it at 3200 K for 4.5 ps, cooled it to 1400 K in 9 ps and then to 100 K, and relaxed it. r²SCAN in our DFT code at 500 eV (PAW, Γ point, dipole correction) then relaxed it for up to 12 steps, towards 0.12 eV/Å. Atoms tagged 0 stayed where the potentials put them, and those tagged 2 moved as one body. The undoped stacks' and crystalline oxides' values were calculated beforehand in our DFT code, with the same PAW files. A threshold shift is the vacuum step of a blank, which is the same stack with a layer of HfO₂, less this stack's. The learned potential is poor for open 4f shells, so it melted Y in place of Dy, and only the DFT relaxation tells the two apart. There Dy is trivalent, with its 4f electrons held in the core, so their levels are left out of the gap.", "check_against_measurements": "This method missed its check: for six elements, differences between mean shifts were 0.32 V off, where 0.25 was allowed and predicting no change gives 0.44. That supports a large change's direction, and not its size. The other quantities are unchecked. Measured with Dy alone, in other stacks: about −0.25 V from a 1 nm cap, of which an unknown share reached the interface (Van Elshocht et al., Journal of Vacuum Science and Technology B 27, 209, 2009).", "limits": "There is no silicon channel, gate metal or fixed charge, and the layer was put at the interface by hand. The potentials have no explicit long-range electrostatics. PET-MAD's energies favour large dipoles more than r²SCAN's do, so it probably exaggerates differences between layers. The slab's free faces can set its gap. The melt's height is fixed by an assumed volume for each oxide, which the added thickness mostly repeats.", "note": "This is one small glass. Its step scatters from glass to glass by 0.6 to 1.2 V, depending on the layer, so only the mean of many is a prediction. A state's shares are as our DFT code divides it among the atoms, and another division would give other shares.", "caution": "Some of these results are doubtful; see the notes after them.", "zero_of_the_shifts": "The blank only adds HfO₂ to HfO₂, which should shift nothing, yet its vacuum step lies 0.26 ± 0.05 V from that of the stack with no layer, for an unknown cause. So the zero of these shifts is unsure by about that much, and those from the blank were mostly more negative than the measured ones.", "threshold_shift_of_all_cells_V": {"mean": -0.302, "standard_error": 0.072, "cells": 127, "mean_from_the_stack_with_no_layer": -0.039}, "r2SCAN": {"vacuum_step_hafnia_less_silica_eV": -0.779, "slab_gap_eV": 4.255, "highest_filled_state_shares": {"O": 0.93, "Si": 0.0, "Hf": 0.07, "Ta": 0.0, "Dy": 0.0}, "lowest_empty_state_shares": {"O": 0.43, "Si": 0.04, "Hf": 0.49, "Ta": 0.02, "Dy": 0.02}, "threshold_shift_V": -1.012, "largest_force_left_eV_per_angstrom": 0.076, "dopants": {"Dy": {"effective_coordination_number": 5.23, "oxygen_bond_angstrom": 2.272, "share_of_its_oxygens_on_Si": 0.52, "share_of_its_oxygens_on_Hf": 0.4}, "Ta": {"effective_coordination_number": 4.94, "oxygen_bond_angstrom": 1.938, "share_of_its_oxygens_on_Si": 0.09, "share_of_its_oxygens_on_Hf": 0.64}}, "Si_O_Si_bridges": 43, "oxygens_on_one_Si": 10, "O_O_bonds": 0}, "structure_from_the_learned_potentials": {"cell_angstrom": [10.5, 10.5, 29.0], "elements": "O O Si O Si O Si O O O O Si O Si O O Si O O O O O O Si O O O O Si O O O Si Si Si O O Si O O Si O Si O O Si Si O O Si O Si Si O Si Si O O O O O O O O O O O Si O O Si Si Hf O O Hf O Hf Hf O O O O O O Hf O Hf O O O O O Hf Hf O Hf Hf O O Hf Hf O O Hf Hf Hf O O Hf O Hf O O O O O O Hf Hf O O O Hf O Hf O O O O O O O O O O O O Hf O O O Hf Hf O O O Ta Dy O Dy O O Dy O O O O O Dy O Dy O Dy Ta O", "tags": "1110001100010010101011111100111101111010010011000101000010111001101101012222221122122222112122221221112112112121112222121212112111211111211211211111111111111111111111", "positions_angstrom": [[7.188, 2.874, 10.303], [3.528, 5.693, 9.639], [0.482, 5.498, 11.914], [10.055, 2.446, 8.823], [4.059, 4.326, 5.873], [10.076, 6.903, 7.665], [3.232, 7.057, 12.463], [7.796, 1.185, 12.192], [9.13, 8.247, 5.786], [6.52, 6.773, 7.628], [8.006, 0.011, 5.718], [2.15, 9.106, 10.478], [5.602, 4.932, 5.807], [1.937, 6.441, 5.565], [10.121, 6.617, 11.085], [5.473, 0.71, 6.455], [4.89, 6.265, 10.324], [7.048, 4.171, 7.86], [7.676, 6.842, 12.057], [9.766, 10.467, 7.571], [8.963, 0.331, 10.011], [5.499, 7.646, 9.692], [3.174, 10.431, 10.002], [2.951, 1.464, 9.333], [3.766, 2.907, 9.539], [10.392, 5.36, 13.4], [3.003, 5.303, 5.027], [2.064, 6.485, 7.19], [7.975, 10.364, 11.198], [4.61, 6.362, 11.924], [1.529, 4.167, 8.889], [3.272, 8.408, 11.444], [3.913, 1.186, 6.299], [8.568, 6.636, 10.666], [7.142, 4.268, 9.489], [8.579, 7.45, 14.4], [0.331, 4.027, 11.132], [9.46, 9.825, 6.081], [5.879, 5.031, 10.1], [7.665, 1.368, 7.913], [1.809, 9.397, 5.822], [8.132, 7.795, 9.597], [6.841, 5.403, 6.804], [6.835, 9.361, 7.831], [6.473, 10.012, 10.807], [0.659, 3.149, 9.798], [6.793, 7.977, 8.687], [0.389, 10.054, 5.297], [3.007, 0.001, 5.59], [7.878, 8.139, 13.11], [3.948, 2.685, 5.581], [3.146, 4.317, 8.885], [1.074, 7.456, 8.025], [0.328, 6.162, 5.26], [9.141, 1.09, 8.587], [9.542, 6.713, 6.138], [0.952, 9.644, 11.389], [3.537, 4.511, 7.354], [8.672, 9.248, 12.191], [4.836, 9.628, 16.491], [8.388, 5.205, 9.925], [3.166, 1.264, 7.745], [1.465, 8.93, 7.385], [0.156, 1.099, 13.0], [1.55, 7.91, 9.53], [2.218, 7.992, 5.06], [0.722, 9.266, 14.144], [6.901, 2.567, 11.892], [8.254, 5.712, 6.025], [1.56, 1.819, 10.079], [6.946, 0.243, 6.961], [1.056, 10.297, 12.909], [9.874, 8.814, 23.536], [2.87, 2.316, 21.967], [8.119, 4.72, 23.962], [8.123, 0.906, 22.447], [9.868, 2.318, 21.964], [4.621, 0.906, 22.45], [6.404, 10.134, 15.348], [8.133, 1.145, 20.31], [2.871, 7.564, 21.95], [1.122, 9.958, 23.968], [9.932, 8.929, 18.164], [8.125, 9.962, 23.968], [9.872, 5.037, 22.148], [6.373, 8.815, 23.54], [6.371, 10.291, 22.158], [1.124, 6.152, 22.43], [4.73, 1.964, 16.462], [5.914, 3.942, 14.896], [4.619, 9.962, 23.973], [6.554, 8.944, 13.652], [9.877, 7.564, 21.948], [2.873, 3.57, 23.548], [6.372, 3.573, 23.544], [8.12, 2.276, 23.919], [1.126, 5.329, 18.238], [9.87, 3.57, 23.546], [9.874, 10.291, 22.152], [8.26, 8.898, 20.034], [4.658, 0.305, 18.155], [6.479, 2.955, 16.53], [4.624, 2.274, 23.924], [4.57, 6.955, 20.27], [6.464, 7.793, 19.815], [1.122, 0.905, 22.446], [7.848, 5.257, 18.383], [1.168, 6.352, 20.279], [1.122, 7.516, 23.906], [9.864, 7.653, 19.814], [1.122, 4.714, 23.964], [9.861, 2.343, 19.872], [1.52, 9.596, 16.699], [6.137, 9.539, 18.913], [6.372, 5.038, 22.142], [8.125, 7.522, 23.901], [6.367, 2.317, 21.963], [2.874, 5.034, 22.15], [2.85, 2.508, 19.874], [8.123, 6.155, 22.428], [6.608, 1.386, 18.161], [4.624, 4.719, 23.964], [8.092, 6.381, 20.32], [2.872, 8.813, 23.538], [1.132, 8.82, 20.008], [8.142, 10.258, 18.523], [1.118, 2.271, 23.921], [2.647, 0.153, 13.128], [9.799, 6.13, 18.361], [6.235, 3.978, 18.279], [6.374, 7.567, 21.95], [1.092, 3.642, 19.479], [2.625, 6.64, 18.235], [1.128, 1.146, 20.36], [9.924, 1.005, 18.358], [8.336, 3.641, 19.648], [4.626, 7.521, 23.901], [6.725, 6.834, 18.151], [6.268, 2.639, 19.832], [2.872, 10.289, 22.154], [2.764, 1.222, 18.304], [4.697, 1.132, 20.182], [4.623, 6.153, 22.429], [1.192, 10.275, 18.551], [1.435, 3.96, 16.835], [3.35, 9.267, 18.971], [2.454, 3.936, 14.262], [0.954, 4.608, 15.124], [10.166, 8.391, 15.938], [4.442, 3.613, 20.005], [4.277, 2.647, 14.319], [5.366, 2.207, 12.252], [3.311, 7.617, 13.939], [9.039, 1.928, 13.945], [1.985, 6.103, 12.044], [9.862, 3.574, 15.002], [7.992, 9.602, 16.546], [0.667, 6.318, 15.993], [4.854, 0.38, 14.203], [2.996, 9.444, 15.05], [7.764, 3.554, 12.861], [4.777, 10.34, 12.123], [7.372, 1.444, 15.338], [8.129, 5.135, 14.391], [2.818, 7.659, 19.795], [7.999, 4.593, 16.494]]}, "structure_after_r2SCAN": {"cell_angstrom": [10.5, 10.5, 29.0], "elements": "O O Si O Si O Si O O O O Si O Si O O Si O O O O O O Si O O O O Si O O O Si Si Si O O Si O O Si O Si O O Si Si O O Si O Si Si O Si Si O O O O O O O O O O O Si O O Si Si Hf O O Hf O Hf Hf O O O O O O Hf O Hf O O O O O Hf Hf O Hf Hf O O Hf Hf O O Hf Hf Hf O O Hf O Hf O O O O O O Hf Hf O O O Hf O Hf O O O O O O O O O O O O Hf O O O Hf Hf O O O Ta Dy O Dy O O Dy O O O O O Dy O Dy O Dy Ta O", "tags": "1110001100010010101011111100111101111010010011000101000010111001101101012222221122122222112122221221112112112121112222121212112111211111211211211111111111111111111111", "positions_angstrom": [[7.187, 2.796, 10.221], [3.587, 5.651, 9.631], [0.515, 5.5, 11.832], [10.055, 2.446, 8.823], [4.059, 4.326, 5.873], [10.076, 6.903, 7.665], [3.257, 7.04, 12.431], [7.735, 1.07, 12.142], [9.13, 8.247, 5.786], [6.52, 6.773, 7.628], [8.006, 0.011, 5.718], [2.194, 9.083, 10.433], [5.602, 4.932, 5.807], [1.937, 6.441, 5.565], [10.181, 6.595, 10.95], [5.473, 0.71, 6.455], [4.937, 6.23, 10.321], [7.048, 4.171, 7.86], [7.727, 6.742, 11.966], [9.766, 10.467, 7.571], [9.007, 0.314, 9.996], [5.503, 7.622, 9.683], [3.214, 10.407, 9.966], [2.972, 1.451, 9.332], [3.792, 2.888, 9.54], [10.363, 5.395, 13.289], [3.003, 5.303, 5.027], [2.064, 6.485, 7.19], [7.998, 10.284, 11.129], [4.638, 6.348, 11.91], [1.557, 4.134, 8.872], [3.304, 8.395, 11.418], [3.913, 1.186, 6.299], [8.621, 6.568, 10.574], [7.174, 4.225, 9.477], [8.591, 7.382, 14.293], [0.378, 4.007, 11.114], [9.46, 9.825, 6.081], [5.962, 5.021, 10.148], [7.665, 1.368, 7.913], [1.809, 9.397, 5.822], [8.156, 7.736, 9.539], [6.841, 5.403, 6.804], [6.835, 9.361, 7.831], [6.527, 9.904, 10.662], [0.678, 3.126, 9.784], [6.793, 7.977, 8.687], [0.389, 10.054, 5.297], [3.007, 0.001, 5.59], [7.903, 8.053, 12.997], [3.948, 2.685, 5.581], [3.17, 4.288, 8.884], [1.074, 7.456, 8.025], [0.328, 6.162, 5.26], [9.141, 1.09, 8.587], [9.542, 6.713, 6.138], [0.976, 9.624, 11.297], [3.537, 4.511, 7.354], [8.708, 9.163, 12.099], [4.857, 9.524, 16.322], [8.461, 5.116, 9.876], [3.166, 1.264, 7.745], [1.465, 8.93, 7.385], [0.117, 1.067, 12.851], [1.613, 7.87, 9.507], [2.218, 7.992, 5.06], [0.732, 9.242, 14.008], [6.878, 2.466, 11.798], [8.254, 5.712, 6.025], [1.576, 1.793, 10.062], [6.946, 0.243, 6.961], [1.062, 10.298, 12.805], [9.875, 8.689, 23.306], [2.871, 2.192, 21.737], [8.12, 4.596, 23.733], [8.124, 0.782, 22.218], [9.869, 2.194, 21.734], [4.622, 0.782, 22.221], [6.416, 10.021, 15.19], [8.144, 1.027, 20.076], [2.871, 7.44, 21.721], [1.123, 9.834, 23.738], [9.928, 8.834, 17.982], [8.126, 9.838, 23.738], [9.873, 4.912, 21.918], [6.374, 8.69, 23.31], [6.372, 10.166, 21.928], [1.124, 6.027, 22.201], [4.654, 1.871, 16.256], [5.827, 3.824, 14.683], [4.62, 9.837, 23.743], [6.551, 8.832, 13.485], [9.878, 7.44, 21.718], [2.873, 3.445, 23.319], [6.372, 3.448, 23.314], [8.121, 2.152, 23.69], [1.139, 5.224, 18.036], [9.871, 3.446, 23.316], [9.874, 10.166, 21.922], [8.259, 8.773, 19.83], [4.654, 0.185, 17.986], [6.393, 2.875, 16.324], [4.624, 2.15, 23.694], [4.578, 6.815, 20.046], [6.465, 7.669, 19.585], [1.123, 0.781, 22.216], [7.848, 5.148, 18.156], [1.173, 6.223, 20.046], [1.123, 7.391, 23.676], [9.859, 7.53, 19.593], [1.123, 4.59, 23.734], [9.873, 2.246, 19.646], [1.53, 9.481, 16.541], [6.154, 9.433, 18.718], [6.373, 4.913, 21.913], [8.126, 7.398, 23.672], [6.368, 2.192, 21.734], [2.875, 4.91, 21.92], [2.848, 2.392, 19.659], [8.124, 6.03, 22.199], [6.577, 1.289, 17.949], [4.624, 4.594, 23.734], [8.083, 6.256, 20.084], [2.872, 8.688, 23.308], [1.136, 8.683, 19.8], [8.149, 10.155, 18.342], [1.118, 2.147, 23.691], [2.643, 0.188, 13.041], [9.807, 6.012, 18.13], [6.228, 3.892, 18.088], [6.375, 7.443, 21.72], [1.099, 3.526, 19.27], [2.648, 6.51, 18.013], [1.123, 1.021, 20.135], [9.931, 0.911, 18.128], [8.355, 3.529, 19.405], [4.626, 7.397, 23.672], [6.747, 6.744, 17.906], [6.27, 2.531, 19.617], [2.873, 10.165, 21.925], [2.761, 1.091, 18.106], [4.694, 1.014, 19.978], [4.623, 6.029, 22.199], [1.185, 10.163, 18.377], [1.392, 3.839, 16.636], [3.368, 9.143, 18.786], [2.421, 3.881, 14.037], [0.951, 4.54, 14.942], [10.203, 8.292, 15.776], [4.44, 3.488, 19.776], [4.204, 2.527, 14.131], [5.337, 2.097, 12.098], [3.337, 7.587, 13.905], [9.012, 1.853, 13.868], [2.013, 6.099, 11.99], [9.835, 3.547, 14.806], [8.031, 9.538, 16.342], [0.716, 6.244, 15.821], [4.881, 0.276, 14.052], [3.013, 9.44, 14.927], [7.754, 3.451, 12.744], [4.826, 10.238, 12.001], [7.322, 1.36, 15.187], [8.13, 5.07, 14.208], [2.827, 7.525, 19.58], [7.946, 4.478, 16.267]]}, "notes_on_the_results": {"known_limit": "Where our DFT code holds a lanthanide's 4f shell in the core, it uses pslibrary's PAW files with an added f projector. That projector was set by agreement with VASP, so a repeat in VASP isn't wholly independent. "}, "run_times": ["melt and quench of 2 cells with the learned potential PET-MAD, 64 runs (166 atoms): 2,088 to 6,981 s each on 4 vCPUs (AMD EPYC, Intel Xeon).", "r²SCAN relaxation in our DFT code, 127 runs (166 atoms): 126 to 1,321 s each on 16 vCPUs (AMD EPYC, Intel Xeon).", "HSE06 single point in our DFT code, 4 runs (166 atoms): 553 to 970 s each on 16 vCPUs (AMD EPYC, Intel Xeon)."]}